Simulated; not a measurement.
{"title": "Cl* + H* → HCl(g), at the two atoms of one dimer (Si–Cl and Ge–H) on Si₀.₅Ge₀.₅(001)-2×1, strained to the lattice of Si (−2.0%)", "sort": "recombinative desorption", "process": "epitaxy on Si₀.₅Ge₀.₅ from the vapour, or its doping, pretreatment or contamination", "equation": "Cl* + H* → HCl(g)", "surface": "Si₀.₅Ge₀.₅(001)-2×1, strained to the lattice of Si (−2.0%): rows of dimers, eight to a cell. It is clean but for the reacting site. The site is the two atoms of one dimer (Si and Ge), of which the first bears Cl and the second H. In the equation, * marks a group on the surface.", "series": [{"series": "recombinative desorption, as the crystal changes (reaction: Cl* + H* → HCl(g); face: (001)-2×1; cover of the other sites: none; strain: that of growth on Si; at the two atoms of one dimer (Si–Cl and Ge–H))", "what_changes": "the crystal", "here": "Si₀.₅Ge₀.₅"}, {"series": "recombinative desorption, as the site's atoms change (reaction: Cl* + H* → HCl(g); crystal: Si₀.₅Ge₀.₅; face: (001)-2×1; cover of the other sites: none; site: the two atoms of one dimer; strain: that of growth on Si)", "what_changes": "the site's atoms", "here": "at the two atoms of one dimer (Si–Cl and Ge–H)"}, {"series": "recombinative desorption, as the reaction changes (crystal: Si₀.₅Ge₀.₅; face: (001)-2×1; cover of the other sites: none; site: the two atoms of one dimer; site's atoms: Si and Ge; strain: that of growth on Si)", "what_changes": "the reaction", "here": "Cl* + H* → HCl(g), at the two atoms of one dimer (Si–Cl and Ge–H)"}, {"series": "recombinative desorption, as the cover of the other sites changes (reaction: Cl* + H* → HCl(g); crystal: Si₀.₅Ge₀.₅; face: (001)-2×1; strain: that of growth on Si; at the two atoms of one dimer (Si–Cl and Ge–H))", "what_changes": "the cover of the other sites", "here": "none"}, {"series": "recombinative desorption, as the site changes (reaction: Cl* + H* → HCl(g); crystal: Si₀.₅Ge₀.₅; face: (001)-2×1; cover of the other sites: none; site's atoms: Si and Ge; strain: that of growth on Si)", "what_changes": "the site", "here": "at the two atoms of one dimer (Si–Cl and Ge–H)"}], "method": {"slab": "The slab has 7 atomic layers, and was built, before its strain, at the weighted mean of the r²SCAN+rVV10 lattice constants of Si and Ge. Its atoms are in one fixed random arrangement, apart from the site's, and other arrangements would give other values. Its lowest two layers are held, as is the underside's ending of H. The top's reconstruction and cover were chosen, and weren't tested against others. For this record DFT relaxed all but the 64 held atoms of the slab's 146 (Ge₅₆Si₅₆H₃₃Cl), in a periodic cell of 15.37 by 15.37 Å at 90° (2.36 nm²) that is 25 Å high.", "dft": "Plane-wave PAW DFT in our DFT code, with a cutoff of 510 eV (around which the plane waves fade out), the single k-point (0.25, 0.25), Gaussian smearing of 0.02 eV and a dipole correction. Each gas is one molecule in a box, at the same cutoff. Structures were converged on r²SCAN+rVV10's own forces, to 0.03 eV/Å unless a doubt says otherwise, by our optimiser, in which a learned potential only chooses the next point. Each energy is then a single point with a search for lower electronic states, magnetic ones included. The values in HSE06-D3(BJ), rev-vdW-DF2 and RPBE are such single points on r²SCAN+rVV10's structures, and not those methods' own minima or saddles. RPBE has no dispersion term, so can put a state that dispersion binds, as it does a large adsorbed molecule, far too high.", "search": "Paths were searched with the potential PET-MAD (PET-MAD-S 1.6, learned from r²SCAN without spin), with D3(BJ) added. From 3 choices of reacting atoms it relaxed 189 poses with the bonds half made, tried to climb from 3 of them to saddles, and drove the bonds from 20 other starts, and found 23 paths, repeats included. 2 of the lowest paths were then tried in DFT. The record gives one that runs downhill from the gas if there is one, and otherwise the lowest, preferring those without side reactions. A lower path, or another reaction altogether, may exist.", "zero_point_terms": "They are harmonic, from the vibrations of 8 atoms at and around the reacting bonds, with all the others held. Each is for r²SCAN+rVV10's own states, and needn't suit a method whose value is between others."}, "known_errors": ["This sort of step missed our check against measurements. Against 6 measured barriers to the desorption of H₂ from Si, Ge and diamond, and of HCl and HBr from Ge, with zero-point terms added and the lowest of our mechanisms for each, r²SCAN+rVV10 was off by 0.33 eV on average (15% of their mean size), and too high in 4. On the same structures the error was 0.34 eV (15%) in HSE06-D3(BJ), 0.43 eV (19%) in rev-vdW-DF2, 0.49 eV (21%) in RPBE. Of 8 differences over 0.3 eV between those cases, r²SCAN+rVV10 had the right sign in 8, and was off by 0.63 eV (39%) on average. Most of the references rest on desorption peaks with an assumed prefactor, and are uncertain by about 15%. The largest misses, on diamond, are each for one mechanism. ", "In 94 random steps of this kind, a second search with two to four times the tries found a path more than 0.1 eV lower, or one with no barrier, in 6, where barriers averaged 1.0 eV. Six slower ones hadn't ended, and neither search can find a mechanism that wasn't among its routes.", "On our structures, mostly of non-metals, VASP's single points repeated 133 of r²SCAN+rVV10's barriers to 0.008 eV on average (1% of their mean size), and 159 reaction energies to 0.012 eV (1%). A finer k-mesh moved such values by under 0.01 eV on average (under 1%), and by 0.17 eV at most.", "Energies are electronic ones, extrapolated to no smearing, with no zero-point, thermal or entropy terms and no spin–orbit coupling. They hold for this slab and coverage, and the slab's size wasn't varied for this case."], "doubts": ["Some of these results are doubtful; see the notes after them."], "reacting_bonds": {"site_and_mechanism": "the two groups join and leave", "bonds_to_form": ["Cl146–H145"], "bonds_to_break": ["Ge12–H145"], "pairs_that_the_search_drew_together": ["Ge12–Cl146"], "bonds_free_to_break_or_stay": ["Si11–Cl146"]}, "outcome": "No saddle was found. The path rose to a shallow minimum 2.08 eV above its start. So as far as it was followed, the step needs only the rise to the products apart. The rest of the way to the gas wasn't calculated.", "values": [{"quantity": "rise with no saddle", "definition": "The energy of the products apart less that of the surface before the step. r²SCAN+rVV10 found no saddle on the way. The other methods didn't test for one.", "eV": {"r²SCAN+rVV10": 2.41, "HSE06-D3(BJ)": 2.35, "rev-vdW-DF2": 2.04, "RPBE": 1.71}, "agreement": "The slab's 3 methods with dispersion span 0.37 eV, or 15% of r²SCAN+rVV10's value.", "zero_point_term_to_add_eV": {"r²SCAN+rVV10": -0.07}}, {"quantity": "largest rise", "definition": "Each method's own largest rise from one state to a later one, between the reactants and the products, among the states that it calculated. In r²SCAN+rVV10 it's from the surface before the step to the products apart.", "eV": {"r²SCAN+rVV10": 2.41, "HSE06-D3(BJ)": 2.35, "rev-vdW-DF2": 2.04, "RPBE": 1.78}, "agreement": "The slab's 3 methods with dispersion span 0.37 eV, or 15% of r²SCAN+rVV10's value.", "zero_point_term_to_add_eV": {"r²SCAN+rVV10": -0.07}}, {"quantity": "reaction energy", "definition": "The energy of the products apart less that of the surface before the step. It's negative where the step releases energy. The surface after is the lowest of 3 relaxed forms.", "eV": {"r²SCAN+rVV10": 2.41, "HSE06-D3(BJ)": 2.35, "rev-vdW-DF2": 2.04, "RPBE": 1.71}, "agreement": "The slab's 3 methods with dispersion agree on the sign, and span 0.37 eV, or 15% of r²SCAN+rVV10's value. RPBE, without dispersion, has the same sign as r²SCAN+rVV10.", "zero_point_term_to_add_eV": {"r²SCAN+rVV10": -0.07}}, {"quantity": "reaction energy before anything leaves", "definition": "The energy of the path's end less that of the surface before the step.", "eV": {"r²SCAN+rVV10": 2.09, "HSE06-D3(BJ)": 2.02, "rev-vdW-DF2": 1.79, "RPBE": 1.78}, "agreement": "The slab's 3 methods with dispersion agree on the sign, and span 0.30 eV, or 14% of r²SCAN+rVV10's value. RPBE, without dispersion, has the same sign as r²SCAN+rVV10.", "zero_point_term_to_add_eV": {"r²SCAN+rVV10": -0.03}}, {"quantity": "desorption energy of what leaves", "definition": "The energy of the products apart less that of the path's end. It includes the surface's relaxation afterwards, and no barrier to it was searched for.", "eV": {"r²SCAN+rVV10": 0.33, "HSE06-D3(BJ)": 0.33, "rev-vdW-DF2": 0.26, "RPBE": -0.07}, "agreement": "The slab's 3 methods with dispersion agree on the sign, and span 0.07 eV, or 21% of r²SCAN+rVV10's value. RPBE, without dispersion, has the opposite sign to r²SCAN+rVV10.", "zero_point_term_to_add_eV": {"r²SCAN+rVV10": -0.04}}], "notes": ["Some of this surface's bare mixed dimers have Si up, as a row's tilts were started alternating. ", "HSE06-D3(BJ)'s values are less sure, since the program warned of the surface before the step, the path's end and the surface after the step (dispersion reference change)."], "states": {"about": "All of these are r²SCAN+rVV10's, unless a key names another method. An atom's number is its place in the cell, and a bonded neighbour is any atom within about 1.3 times the sum of the covalent radii, which at a saddle can be a mere contact. Energies count from the surface before the step, with any arriving gas far away. Stiff vibrations are the harmonic ones above 1300 cm⁻¹, of the atoms around the reacting bonds alone. Bader's charges are left out where their basins were doubtful, and on a slab with covalent bonds between like atoms, where their signs can mislead. Löwdin's are on another scale, and are too positive by the electrons that their orbitals miss, as their mean shows. A slab's gap and edges are those of the whole thin slab at its k-points, surface states and underside included, so they aren't the material's own. Those points omit Γ, so they can overstate even the slab's gap, and serve only to compare states. Where a molecule has no bound empty level, its LUMO is a state of its box. The dipole is the whole cell's, and is positive where its positive end is on top.", "in_order": [{"state": "the surface before the step", "is": "a minimum", "energy_eV": 0.0, "lengths_Å": {"Cl146–H145": 3.83, "Ge12–H145": 1.53, "Ge12–Cl146": 3.69, "Si11–Cl146": 2.08}, "stiff_vibrations_per_cm": [2080], "bonded_neighbours_Å": {"Si11": "Cl146 2.08, Si27 2.35, Ge23 2.39, Ge12 2.43", "Ge12": "H145 1.53, Ge24 2.42, Ge28 2.42, Si11 2.43", "H145": "Ge12 1.53", "Cl146": "Si11 2.08"}, "loewdin_charges_e": {"Si11": 0.41, "Ge12": 0.09, "H145": 0.0, "Cl146": -0.23, "mean of all atoms": 0.04}, "gap_eV": {"r²SCAN+rVV10": 0.81, "HSE06-D3(BJ)": 1.2}, "band_edges_from_the_vacuum_eV": {"r²SCAN+rVV10": {"highest_filled": -5.28, "lowest_empty": -4.48}, "HSE06-D3(BJ)": {"highest_filled": -5.44, "lowest_empty": -4.24}}, "dipole_e_Å": -0.25}, {"state": "the path's start", "is": "a minimum", "energy_eV": 0.0, "lengths_Å": {"Cl146–H145": 3.84, "Ge12–H145": 1.53, "Ge12–Cl146": 3.7, "Si11–Cl146": 2.08}}, {"state": "the path's end", "is": "a minimum", "energy_eV": 2.09, "lengths_Å": {"Cl146–H145": 1.3, "Ge12–H145": 2.74, "Ge12–Cl146": 3.63, "Si11–Cl146": 2.66}, "stiff_vibrations_per_cm": [2650], "bonded_neighbours_Å": {"Si11": "Si27 2.33, Ge23 2.36, Ge12 2.47, Cl146 2.66", "Ge12": "Si11 2.47, Ge24 2.48, Ge28 2.49", "H145": "Cl146 1.30", "Cl146": "H145 1.30, Si11 2.66"}, "loewdin_charges_e": {"Si11": 0.27, "Ge12": -0.18, "H145": 0.27, "Cl146": -0.03, "mean of all atoms": 0.03}, "gap_eV": {"r²SCAN+rVV10": 0.8, "HSE06-D3(BJ)": 1.19}, "dipole_e_Å": 0.05}, {"state": "the surface after the step", "is": "a minimum", "bonded_neighbours_Å": {"Si11": "Si27 2.33, Ge23 2.35, Ge12 2.44", "Ge12": "Si11 2.44, Ge24 2.49, Ge28 2.50"}, "loewdin_charges_e": {"Si11": 0.27, "Ge12": -0.1, "mean of all atoms": 0.04}, "gap_eV": {"r²SCAN+rVV10": 0.8, "HSE06-D3(BJ)": 1.18}, "band_edges_from_the_vacuum_eV": {"r²SCAN+rVV10": {"highest_filled": -5.23, "lowest_empty": -4.44}, "HSE06-D3(BJ)": {"highest_filled": -5.37, "lowest_empty": -4.19}}, "dipole_e_Å": -0.18}, {"state": "the leaving gas", "is": "a molecule of HCl", "lengths_Å": {"Cl146–H145": 1.28}, "stiff_vibrations_per_cm": [2974], "bonded_neighbours_Å": {"H145": "Cl146 1.28", "Cl146": "H145 1.28"}, "loewdin_charges_e": {"H145": 0.28, "Cl146": -0.19, "mean of all atoms": 0.05}, "homo_lumo_gap_eV": {"r²SCAN+rVV10": 7.77, "HSE06-D3(BJ)": 8.29}}]}, "structures": {"about": "Positions in Å of the reacting groups and the atoms that hold them, with the vacuum along +z. The slab is periodic in its plane, so two bonded atoms may be printed a cell apart. The minima and saddles are r²SCAN+rVV10's.", "the path's start": "Si11 8.33 7.75 15.27; Ge12 10.76 7.74 15.38; Ge23 7.81 5.69 14.18; Ge24 11.50 5.80 14.13; Si27 7.84 9.71 14.06; Ge28 11.47 9.59 13.98; H145 11.36 7.81 16.79; Cl146 7.54 7.82 17.19", "the path's end": "Si11 8.60 7.73 14.97; Ge12 10.95 7.77 15.74; Ge23 7.78 5.65 14.18; Ge24 11.51 5.91 14.19; Si27 7.84 9.73 14.05; Ge28 11.47 9.50 14.03; H145 9.05 7.91 17.71; Cl146 7.77 7.87 17.49"}, "notes_on_the_results": {"doubts": ["Another proposed path, which might be lower, came to nothing in DFT. It reacted in another way first."]}, "run_times": ["relaxations with the learned potential PET-MAD and D3(BJ) (146 atoms): 39 s on 8 vCPUs (AMD EPYC).", "r²SCAN+rVV10 relaxation in our DFT code, with the learned potential PET-MAD choosing the steps, 8 runs (144 to 146 atoms): 96 to 201 s each on 16 vCPUs (AMD EPYC, AMD EPYC 9755, Intel Xeon 6975P-C).", "r²SCAN+rVV10 single point in our DFT code, with a search for lower electronic states, 11 runs (144 to 146 atoms): 213 to 1,032 s each on 16 vCPUs (AMD EPYC, AMD EPYC 9755, Intel Xeon).", "search for the step's paths with the learned potential PET-MAD and D3(BJ) (146 atoms): 2,741 s on 16 vCPUs (Intel Xeon).", "r²SCAN+rVV10 search for saddles and their ends in our DFT code, with the learned potential PET-MAD choosing the steps (146 atoms): 41,871 s on 16 vCPUs (AMD EPYC 9755).", "r²SCAN+rVV10 relaxation of a molecule in our DFT code, with the learned potential PET-MAD choosing the steps (2 atoms): 18 s on 8 vCPUs (AMD EPYC 9755).", "r²SCAN+rVV10 single point of a molecule in our DFT code, with a search for lower electronic states (2 atoms): 29 s on 8 vCPUs (AMD EPYC 9755).", "rev-vdW-DF2 single point of a molecule in our DFT code, with a search for lower electronic states (2 atoms): 17 s on 8 vCPUs (AMD EPYC 9755).", "RPBE single point of a molecule in our DFT code, with a search for lower electronic states (2 atoms): 7 s on 8 vCPUs (AMD EPYC 9755).", "HSE06-D3(BJ) single point of a molecule in our DFT code, with a search for lower electronic states (2 atoms): 24 s on 8 vCPUs (AMD EPYC 9755).", "rev-vdW-DF2 single point in our DFT code, with a search for lower electronic states (146 atoms): 279 s on 16 vCPUs (AMD EPYC 9755).", "RPBE single point in our DFT code, with a search for lower electronic states (146 atoms): 185 s on 16 vCPUs (AMD EPYC 9755).", "HSE06-D3(BJ) single point in our DFT code, with a search for lower electronic states (146 atoms): 28 s on one H100.", "rev-vdW-DF2 single points on 2 structures in our DFT code, with a search for lower electronic states (146 atoms): 487 s on 16 vCPUs (AMD EPYC 9755).", "RPBE single points on 2 structures in our DFT code, with a search for lower electronic states (146 atoms): 455 s on 16 vCPUs (AMD EPYC 9755).", "HSE06-D3(BJ) single points on 2 structures in our DFT code, with a search for lower electronic states (146 atoms): 54 s on one H100.", "r²SCAN+rVV10 force constants by finite differences in our DFT code, 3 runs (144 to 146 atoms): 1,315 to 2,009 s each on 16 vCPUs (AMD EPYC 9755).", "r²SCAN+rVV10 force constants by finite differences in our DFT code (2 atoms): 30 s on 8 vCPUs (AMD EPYC 9755)."]}